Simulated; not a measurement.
{"formula": "Mg24Zr5", "space_group": "I-43m", "property": "Bader charges", "method": {"name": "r²SCAN, with Bader's analysis of the density", "program": "our DFT code", "known_error": "In our tests on over 100 crystals, our DFT code's and VASP's mean charges of an element differed by 0.01 e in the median, and by about 0.3 e at most, in perchlorates, where our DFT code's match a calculation with all the electrons."}, "notes": ["Sites are numbered by element in the order of the structure's list, and are given only where an element's atoms differ by 0.05 e or more.", "A Bader charge is not an oxidation state: in a salt it's usually smaller, and in an alloy it also counts how the atoms share the space.", "Our own script averages the atoms' charges, and gives any maximum of the density on a bond between two like atoms of a non-metal or metalloid to those atoms.", "Electrons between the atoms, as in an electride, count as an atom's unless the density has a maximum there.", "The remaining notes are on the crystal's structure and ground state.", "r²SCAN can give a metal moments that are too large, or that the real one lacks, and can choose the wrong order."], "caution": "Some of these results are doubtful; see the notes after them.", "values": {"mean_charges_e": {"Mg": null, "Zr": -2.04}, "charges_of_unlike_sites_e": {"Zr1": 0.16, "Zr2": -2.59}, "mean_basin_volumes_Å3": {"Mg": 16.1, "Zr": 47.3}, "electrons_outside_the_atoms_per_formula_unit": null}, "structure": {"cell": {"a": 10.895}, "sites": [["Mg", "24g", 0.0904, 0.0904, 0.2799], ["Mg", "24g", 0.1463, 0.1463, 0.5387], ["Zr", "2a", 0, 0, 0], ["Zr", "8c", 0.3195, 0.3195, 0.3195]], "relaxed_in": "r²SCAN", "starting_structure": "a calculated one from the Alexandria database"}, "ground_state": {"method": "r²SCAN", "program": "our DFT code", "energy_above_hull_meV_per_atom": 52, "magnetic_order": "ferromagnetic"}, "notes_on_the_results": {"notes": ["The density has maxima away from the nuclei, whose 2.92 electrons per formula unit belong to no atom.", "Some are so faint that a small change of the density could remove them. Mg has +0.55 e with them and about +0.42 without, so its charge is not settled.", "The basins leave out 4% of the cell, where the density is under 0.001 electrons per bohr³ or belongs to no atom."]}, "run_times": {"this_property": ["Our DFT code, r²SCAN single point with Bader charges (29 atoms, 256 k-points, spin-polarised): 4.9 min on 16 vCPUs (Intel Xeon)."]}}